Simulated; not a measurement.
{"film": "phosphosilicate glass with one P to eight Si", "gas": "HF", "bond": "P–O", "reaction": "P–O + HF → P–F + H–O", "method": "Plane-wave PAW DFT in VASP 6.6.1, at Γ, in fixed periodic cells with one molecule and no spin. The learned potential PET-MAD, with D3(BJ), proposed paths from each bond's roomiest sides, chose the bonds that DFT repeats, and chose the optimiser's steps. r²SCAN+rVV10 converged every minimum and saddle on its own forces at 400 eV, and relaxed down both sides of each saddle. Vibrations, and the energies that an outcome or a doubt quotes, are also at those settings. The other energies are single points at those structures, at 600 eV and with harder PAW datasets for most non-metals, in r²SCAN+rVV10, r²SCAN, rev-vdW-DF2 and PBE0-D3(BJ), of which the last three may prefer other structures. The top and the products were also tried as a triplet and with opposed spins, in r²SCAN+rVV10.", "cells": "The film is modelled by 5 periodic cells, with no surface, which were chosen from 12 for a low energy and a wide gap. Each was built from chosen groups, with no dangling bond, by Wooten, Winer and Weaire's bond switching on our own rough springs, at a chosen 2.2 g/cm³, so its chemistry is assumed, and a deposited film has more defects. The learned potential PET-MAD-S 1.6 then relaxed each, with or without a brief anneal, and kept whichever of 50 or more local disturbances lowered it, and r²SCAN+rVV10 relaxed it to zero stress. This record uses 3 of them, with their atoms relaxed again in VASP.", "atoms_in_a_cell": {"Si": 32, "P": 4, "O": 74}, "check_against_measurements": "These reactions missed our check against the literature, which is thin, and covers only H₂O and H₂ at Si–O, Ge–O, Si–Si and Si–N. With zero-point energies, r²SCAN+rVV10's lowest energies of reaction were 0.5 to 1.6 eV under four measured enthalpies, in silica, a sodium silicate and amorphous silicon, with one sign right. That mean error of 1.1 eV, or 530% of their size, misses both our first mark of 35% and the looser 0.3 eV that replaced it. Looking afterwards, we found each measured value between our lowest and typical ones, so these quickly made cells' most strained bonds are probably weaker than those that such measurements see. Only two of three measured orders were right, as H₂ came out harder to free from silicon than from its nitride. Two barriers met their mark of 25% on average, which says little: H₂'s release from silicon was 36% too high, and SiO₂'s typical barrier for H₂O matched a value that a model only extrapolates from the growth of cracks.", "known_errors": "In 14 such reactions of small molecules, all four functionals put the top too low against CCSD(T), by 0.16 to 0.23 eV on average (12 to 18%). So their agreement doesn't bound the error, and a rate may be 10³ to 10⁴ times too high at 25 °C, though tunnelling would raise the true one. Their energies of reaction were 0.03 to 0.05 eV off (4 to 8%). At 26 bonds in films, none of them a sulphide or selenide, our second DFT code agreed in r²SCAN+rVV10 to about 0.01 eV (1 to 2%). So did a 2×2×2 mesh, but for In₂O₃ and silicon's Si–Si, where it was 0.05 to 0.08 eV higher (3 to 13%). The search can miss the molecule's lowest pose near a bond, which leaves a barrier too low. The rest is by the learned potential. In a cell twice as wide, tops moved by 0.05 eV on average (3%) and products by 0.08 eV (13%), mostly down. The choice of random bonds leaves a typical value unsure by about 0.2 eV (11% of a top, and 27% of an energy of reaction), and a lowest value depends on these cells' few most strained bonds. In eight cases of silicon's compounds with no metal, a search with twice the effort moved no lowest or median top or energy of reaction by over 0.07 eV (7% of their mean size).", "definitions": "The molecule H–Y splits across one of the film's bonds M–X, to give M–Y and X–H. Here M is P, X is O, and Y is the molecule's F. Paths on which the molecule first adds to M's P=O, whose O then passes H to X, were searched too. Energies over the free gas include the strain of making room in a cell of fixed volume, which a surface would spare, and which can outweigh the bonds' own energies in a dense film or for a large molecule. The molecule reacts alone, inside the film. A second molecule, a surface, a charge or a radical can lower the barrier greatly. Other reactions, as where H goes to an atom that isn't bonded to M, weren't searched, and may be easier or end lower. These products too may lie lower once they have moved further apart. The top is the path's highest saddle, and the barrier counts from the lowest minimum found before it, which is usually the intact molecule near the bond or bound to M. Its way through the film to that minimum isn't included, and may be the slower step. The potential also proposed other forms of the molecule and of the products near the path's two ends, and the ways between those and the path weren't followed. The energy of reaction is that of the products' lowest form found. Where the film relaxed lower once the gas was taken away, energies count from that. Rates are for one bond, by harmonic transition-state theory, with no tunnelling or back reaction. Only the molecule, M, X and X's own H vibrate, none more softly than 60 cm⁻¹. A prefactor goes with the barrier as given, and so holds the zero-point term. The rate at 1 bar is the rate once there times the chance that a molecule is there, in equilibrium with an ideal gas, and free energies have each gas at 1 bar. The film needn't last at these temperatures.", "search": "The cells have 36 such bonds. The potential searched 24 at random, and 12 more whose tops or products were their cell's lowest in a quicker look at the rest. At the random ones it found a saddle at 22 and the molecule splitting at another bond first at 2. Those counts aren't DFT's. At each bond with a barrier the potential then tried eight more poses of the intact molecule, and any in which the film had moved far or settled was passed over. DFT relaxed the lowest if it looked likely to add at least 0.08 eV and a tenth to the barrier, beyond any lasting change of the film at the path's start. The potential also tried these bonds' products with Y and P's terminal O exchanged, and DFT relaxed any clearly lower form. Where like gases had a path by way of P=O at a bond, their saddles were tried there too, and the run times include those gases' searches. A bond's products may be those of another path there, with Y on another side of P.", "summary_eV": {"the lowest top over the free gas": {"r²SCAN+rVV10": 0.34, "r²SCAN": 0.51, "rev-vdW-DF2": 0.52, "PBE0-D3(BJ)": 0.54, "note": "The path's stretches weren't all joined by saddles' own descents, so it may have a further hump."}, "the barrier at the bond with the lowest top": {"r²SCAN+rVV10": 1.02, "r²SCAN": 1.02, "rev-vdW-DF2": 1.01, "PBE0-D3(BJ)": 1.01, "note": "The path's stretches weren't all joined by saddles' own descents, so it may have a further hump."}, "the lowest energy of reaction": {"r²SCAN+rVV10": -1.01, "r²SCAN": -0.88, "rev-vdW-DF2": -0.76, "PBE0-D3(BJ)": -0.92}, "a typical top over the free gas": {"r²SCAN+rVV10": 0.81, "r²SCAN": 0.98, "rev-vdW-DF2": 0.87, "PBE0-D3(BJ)": 1.02, "note": "It's over 3 bonds. A doubt at one of them: The path's stretches weren't all joined by saddles' own descents, so it may have a further hump. A doubt at one of them: The path's stretches weren't all joined by saddles' own descents, so it may have a further hump. A doubt at one of them: The path's stretches weren't all joined by saddles' own descents, so it may have a further hump."}, "a typical barrier": {"r²SCAN+rVV10": 1.51, "r²SCAN": 1.53, "rev-vdW-DF2": 1.43, "PBE0-D3(BJ)": 1.58, "note": "It's over 3 bonds. A doubt at one of them: The path's stretches weren't all joined by saddles' own descents, so it may have a further hump. A doubt at one of them: The path's stretches weren't all joined by saddles' own descents, so it may have a further hump. A doubt at one of them: The path's stretches weren't all joined by saddles' own descents, so it may have a further hump."}, "a typical energy of reaction": {"r²SCAN+rVV10": -0.23, "r²SCAN": -0.07, "rev-vdW-DF2": -0.07, "PBE0-D3(BJ)": -0.06, "note": "It's over 3 bonds."}}, "methods_agree_on": {"the sign of the lowest energy of reaction": true, "the sign of a typical energy of reaction": true, "the order of the bonds' tops": true, "the order of their energies of reaction": true}, "bonds": [{"cell": 1, "atoms_M_and_X": [33, 92], "chosen_for": "a low top", "outcome": "The path has 2 saddles. On the way H rests on another atom than X. The barrier counts from another minimum of the molecule's, which lies 0.35 eV under the path's start. That minimum was found close by in another search, which may not be among these runs. With the rest of the film held, the reacting atoms have no unstable vibration at the top, so their softest stands in for it, and any rate is rougher.", "over_the_free_gas_and_the_bare_film_eV": {"before the top": {"r²SCAN+rVV10": -0.67, "r²SCAN": -0.5, "rev-vdW-DF2": -0.5, "PBE0-D3(BJ)": -0.47}, "top": {"r²SCAN+rVV10": 0.34, "r²SCAN": 0.51, "rev-vdW-DF2": 0.52, "PBE0-D3(BJ)": 0.54}, "products": {"r²SCAN+rVV10": -0.46, "r²SCAN": -0.28, "rev-vdW-DF2": -0.21, "PBE0-D3(BJ)": -0.27}}, "barrier_eV": {"r²SCAN+rVV10": 1.02, "r²SCAN": 1.02, "rev-vdW-DF2": 1.01, "PBE0-D3(BJ)": 1.01}, "r²SCAN+rVV10": {"zero-point_energies_to_add_eV": {"before the top": 0.06, "top": 0.04, "products": 0.11}, "each_step's_start,_saddle_and_end_over_the_path's_start,_at_the_search's_settings,_eV": [[0.0, 0.62, 0.13], [-0.06, 0.73, -0.04]], "bare_film": {"M's_neighbours_Å": "O 1.45, O 1.55, O 1.58, O 1.60", "X's_neighbours_Å": "P 1.58, P 1.59", "angles_at_X_from_M_degrees": [132], "distances_Å": {"M–X": 1.58}, "Bader_charges": {"M": 3.76, "X": -1.55}, "gap_at_Γ_eV": {"r²SCAN+rVV10": 5.77, "PBE0-D3(BJ)": 7.79}}, "before the top": {"distances_Å": {"M–X": 1.59, "M–Y": 2.89, "Y–H": 1.03, "X–H": 5.33}, "Bader_charges": {"M": 3.76, "X": -1.55, "Y": -0.82, "H": 0.74}, "Y's_neighbours_Å": "H 1.03", "gap_at_Γ_eV": {"r²SCAN+rVV10": 5.95, "PBE0-D3(BJ)": 7.98}}, "top": {"distances_Å": {"M–X": 2.43, "M–Y": 1.55, "Y–H": 3.25, "X–H": 1.45}, "Bader_charges": {"M": 3.8, "X": -1.49, "Y": -0.81, "H": 0.71}, "other_bonds_changed": {"made": {"O–H(H)": 1}}, "gap_at_Γ_eV": {"r²SCAN+rVV10": 4.87, "PBE0-D3(BJ)": 6.85}}, "products": {"distances_Å": {"M–X": 3.54, "M–Y": 1.55, "Y–H": 3.94, "X–H": 1.01}, "Bader_charges": {"M": 3.8, "X": -1.47, "Y": -0.82, "H": 0.7}, "Y's_neighbours_Å": "P 1.55", "gap_at_Γ_eV": {"r²SCAN+rVV10": 5.63, "PBE0-D3(BJ)": 7.67}}, "atoms_about_M_at_the_top_Å": "P(M) 0.00 0.00 0.00; O 1.23 0.78 -0.40; O 0.20 -1.35 0.66; F(Y) -0.60 -0.36 -1.38; O -1.17 0.74 0.70; H(H) 1.65 1.00 0.54; O(X) 1.22 0.85 1.92; Si -0.88 -2.58 0.99; P -2.59 1.35 0.22; O -2.31 1.68 -1.25; P 1.27 0.23 3.29; O 0.19 -0.70 3.67; O 1.47 -1.59 -3.06; Si -2.21 1.67 -2.88; O 3.62 1.88 0.35; O -1.99 -2.21 -2.95; O -2.66 0.22 -3.43; O 2.73 -0.42 3.46; O 1.37 1.46 4.30; Si 3.36 3.45 0.74", "rates": {"25 °C": {"log10_prefactor_per_s": 12.8, "log10_rate_once_there_per_s": -4.4, "log10_rate_at_1_bar_per_s": -4.4, "its_range_over_the_methods": [-4.6, -4.4], "free_energy_of_reaction_eV": 0.07}, "400 °C": {"log10_prefactor_per_s": 12.7, "log10_rate_once_there_per_s": 5.1, "log10_rate_at_1_bar_per_s": 2.3, "its_range_over_the_methods": [0.9, 2.3], "free_energy_of_reaction_eV": 0.67}, "900 °C": {"log10_prefactor_per_s": 12.7, "log10_rate_once_there_per_s": 8.4, "log10_rate_at_1_bar_per_s": 3.6, "its_range_over_the_methods": [2.7, 3.6], "free_energy_of_reaction_eV": 1.44}}}, "doubts": ["Some of these results are doubtful; see the notes after them."], "notes_on_the_results": {"doubts": ["The path's stretches weren't all joined by saddles' own descents, so it may have a further hump."]}}, {"cell": 1, "atoms_M_and_X": [34, 86], "chosen_for": "being typical", "outcome": "The path has 3 saddles. On the way H rests on another atom than X.", "over_the_free_gas_and_the_bare_film_eV": {"before the top": {"r²SCAN+rVV10": -0.67, "r²SCAN": -0.5, "rev-vdW-DF2": -0.5, "PBE0-D3(BJ)": -0.47}, "top": {"r²SCAN+rVV10": 0.82, "r²SCAN": 0.98, "rev-vdW-DF2": 0.89, "PBE0-D3(BJ)": 1.03}, "products": {"r²SCAN+rVV10": -0.15, "r²SCAN": 0.01, "rev-vdW-DF2": 0.02, "PBE0-D3(BJ)": 0.02}}, "barrier_eV": {"r²SCAN+rVV10": 1.49, "r²SCAN": 1.49, "rev-vdW-DF2": 1.39, "PBE0-D3(BJ)": 1.5}, "r²SCAN+rVV10": {"zero-point_energies_to_add_eV": {"before the top": 0.06, "top": 0.01, "products": 0.11}, "top's_imaginary_wavenumber_with_the_rest_of_the_film_held_per_cm": 611, "each_step's_start,_saddle_and_end_over_the_path's_start,_at_the_search's_settings,_eV": [[0.0, 0.59, 0.26], [0.26, 0.63, 0.43], [0.5, 1.56, 0.64]], "bare_film": {"M's_neighbours_Å": "O 1.45, O 1.55, O 1.57, O 1.58", "X's_neighbours_Å": "P 1.55, Si 1.63", "angles_at_X_from_M_degrees": [147], "distances_Å": {"M–X": 1.55}, "Bader_charges": {"M": 3.77, "X": -1.6}, "gap_at_Γ_eV": {"r²SCAN+rVV10": 5.77, "PBE0-D3(BJ)": 7.79}}, "before the top": {"distances_Å": {"M–X": 1.54, "M–Y": 3.06, "Y–H": 1.03, "X–H": 3.59}, "Bader_charges": {"M": 3.8, "X": -1.59, "Y": -0.82, "H": 0.74}, "Y's_neighbours_Å": "H 1.03", "gap_at_Γ_eV": {"r²SCAN+rVV10": 5.95, "PBE0-D3(BJ)": 7.98}}, "top": {"distances_Å": {"M–X": 2.22, "M–Y": 1.58, "Y–H": 3.21, "X–H": 1.38}, "Bader_charges": {"M": 3.77, "X": -1.49, "Y": -0.82, "H": 0.66}, "other_bonds_changed": {"made": {"O–H(H)": 1}}, "gap_at_Γ_eV": {"r²SCAN+rVV10": 5.47, "PBE0-D3(BJ)": 7.5}}, "products": {"distances_Å": {"M–X": 3.0, "M–Y": 1.55, "Y–H": 3.85, "X–H": 0.98}, "Bader_charges": {"M": 3.78, "X": -1.49, "Y": -0.82, "H": 0.68}, "Y's_neighbours_Å": "P 1.55", "gap_at_Γ_eV": {"r²SCAN+rVV10": 5.97, "PBE0-D3(BJ)": 8.04}}, "atoms_about_M_at_the_top_Å": "P(M) 0.00 0.00 0.00; O -0.76 -1.27 0.36; O 1.13 0.01 -1.04; O -0.77 1.34 0.05; F(Y) 0.84 0.15 1.32; H(H) -1.36 -1.24 -0.56; O(X) -1.36 -0.46 -1.70; Si -0.24 2.83 0.55; O 3.40 -0.45 0.18; O -0.16 2.79 2.16; Si -1.51 -1.45 -2.93; O -1.69 -2.96 -2.31; O -0.24 -1.47 -3.97; O 2.55 2.10 2.73; O 2.00 -0.01 4.08; O -2.79 -1.08 -3.85", "rates": {"25 °C": {"log10_prefactor_per_s": 13.3, "log10_rate_once_there_per_s": -11.8, "log10_rate_at_1_bar_per_s": -11.8, "its_range_over_the_methods": [-12.3, -10.3], "free_energy_of_reaction_eV": 0.38}, "400 °C": {"log10_prefactor_per_s": 13.0, "log10_rate_once_there_per_s": 1.9, "log10_rate_at_1_bar_per_s": -1.0, "its_range_over_the_methods": [-2.6, -1.0], "free_energy_of_reaction_eV": 0.96}, "900 °C": {"log10_prefactor_per_s": 13.0, "log10_rate_once_there_per_s": 6.6, "log10_rate_at_1_bar_per_s": 1.7, "its_range_over_the_methods": [0.8, 1.7], "free_energy_of_reaction_eV": 1.7}}}, "doubts": ["Some of these results are doubtful; see the notes after them."], "notes_on_the_results": {"doubts": ["The path's stretches weren't all joined by saddles' own descents, so it may have a further hump."]}}, {"cell": 1, "atoms_M_and_X": [35, 92], "chosen_for": "low products", "outcome": "The path has 2 saddles. On the way H rests on another atom than X. With the rest of the film held, the reacting atoms have no unstable vibration at the top, so their softest stands in for it, and any rate is rougher.", "over_the_free_gas_and_the_bare_film_eV": {"before the top": {"r²SCAN+rVV10": -0.76, "r²SCAN": -0.59, "rev-vdW-DF2": -0.65, "PBE0-D3(BJ)": -0.63}, "top": {"r²SCAN+rVV10": 0.84, "r²SCAN": 1.01, "rev-vdW-DF2": 1.0, "PBE0-D3(BJ)": 1.02}, "products": {"r²SCAN+rVV10": -0.76, "r²SCAN": -0.58, "rev-vdW-DF2": -0.51, "PBE0-D3(BJ)": -0.57}}, "barrier_eV": {"r²SCAN+rVV10": 1.59, "r²SCAN": 1.61, "rev-vdW-DF2": 1.65, "PBE0-D3(BJ)": 1.65}, "r²SCAN+rVV10": {"zero-point_energies_to_add_eV": {"before the top": 0.08, "top": 0.09, "products": 0.11}, "each_step's_start,_saddle_and_end_over_the_path's_start,_at_the_search's_settings,_eV": [[0.0, 1.42, 0.99], [1.18, 1.65, 0.04]], "bare_film": {"M's_neighbours_Å": "O 1.45, O 1.56, O 1.57, O 1.59", "X's_neighbours_Å": "P 1.58, P 1.59", "angles_at_X_from_M_degrees": [132], "distances_Å": {"M–X": 1.59}, "Bader_charges": {"M": 3.75, "X": -1.55}, "gap_at_Γ_eV": {"r²SCAN+rVV10": 5.77, "PBE0-D3(BJ)": 7.79}}, "before the top": {"distances_Å": {"M–X": 1.58, "M–Y": 3.61, "Y–H": 0.97, "X–H": 3.29}, "Bader_charges": {"M": 3.77, "X": -1.55, "Y": -0.8, "H": 0.76}, "Y's_neighbours_Å": "H 0.97", "gap_at_Γ_eV": {"r²SCAN+rVV10": 5.79, "PBE0-D3(BJ)": 7.81}}, "top": {"distances_Å": {"M–X": 2.54, "M–Y": 1.52, "Y–H": 2.77, "X–H": 1.71}, "Bader_charges": {"M": 3.84, "X": -1.5, "Y": -0.8, "H": 0.7}, "other_bonds_changed": {"made": {"O–H(H)": 1}}, "gap_at_Γ_eV": {"r²SCAN+rVV10": 5.02, "PBE0-D3(BJ)": 7.01}}, "products": {"distances_Å": {"M–X": 3.82, "M–Y": 1.55, "Y–H": 3.36, "X–H": 1.01}, "Bader_charges": {"M": 3.81, "X": -1.45, "Y": -0.82, "H": 0.71}, "Y's_neighbours_Å": "P 1.55", "gap_at_Γ_eV": {"r²SCAN+rVV10": 5.41, "PBE0-D3(BJ)": 7.43}}, "atoms_about_M_at_the_top_Å": "P(M) 0.00 0.00 0.00; O -0.15 0.63 1.37; F(Y) -0.06 1.21 -0.91; O 1.36 -0.65 -0.16; O -1.19 -0.94 -0.11; H(H) -1.14 -1.34 -1.03; O(X) -0.23 -0.84 -2.39; O -2.35 0.47 -2.67; P -1.20 -0.45 -3.45; O 2.12 -2.42 -2.11; O 0.86 3.39 -1.79; O -1.92 -3.19 -1.31; O -2.09 -1.74 -3.68; O -0.82 0.20 -4.70; Si -2.55 -3.03 -2.82", "rates": {"25 °C": {"log10_prefactor_per_s": 11.6, "log10_rate_once_there_per_s": -15.3, "log10_rate_at_1_bar_per_s": -15.3, "its_range_over_the_methods": [-16.3, -15.3], "free_energy_of_reaction_eV": -0.23}, "400 °C": {"log10_prefactor_per_s": 11.6, "log10_rate_once_there_per_s": -0.3, "log10_rate_at_1_bar_per_s": -1.8, "its_range_over_the_methods": [-3.1, -1.8], "free_energy_of_reaction_eV": 0.36}, "900 °C": {"log10_prefactor_per_s": 11.6, "log10_rate_once_there_per_s": 4.8, "log10_rate_at_1_bar_per_s": 1.2, "its_range_over_the_methods": [0.4, 1.2], "free_energy_of_reaction_eV": 1.13}}}, "doubts": ["Some of these results are doubtful; see the notes after them."], "notes_on_the_results": {"doubts": ["The path's stretches weren't all joined by saddles' own descents, so it may have a further hump."]}}, {"cell": 1, "atoms_M_and_X": [36, 43], "chosen_for": "being typical", "outcome": "The path has 3 saddles. On the way H rests on another atom than X. The barrier counts from another minimum of the molecule's, which lies 0.30 eV under the path's start. The products' lowest form is 0.18 eV under the path's own end.", "over_the_free_gas_and_the_bare_film_eV": {"before the top": {"r²SCAN+rVV10": -0.8, "r²SCAN": -0.64, "rev-vdW-DF2": -0.66, "PBE0-D3(BJ)": -0.66}, "top": {"r²SCAN+rVV10": 0.77, "r²SCAN": 0.94, "rev-vdW-DF2": 0.83, "PBE0-D3(BJ)": 0.98}, "products": {"r²SCAN+rVV10": -0.33, "r²SCAN": -0.17, "rev-vdW-DF2": -0.11, "PBE0-D3(BJ)": -0.16}}, "barrier_eV": {"r²SCAN+rVV10": 1.57, "r²SCAN": 1.59, "rev-vdW-DF2": 1.49, "PBE0-D3(BJ)": 1.64}, "r²SCAN+rVV10": {"zero-point_energies_to_add_eV": {"before the top": 0.07, "top": 0.03, "products": 0.11}, "top's_imaginary_wavenumber_with_the_rest_of_the_film_held_per_cm": 360, "each_step's_start,_saddle_and_end_over_the_path's_start,_at_the_search's_settings,_eV": [[0.0, 0.32, 0.16], [0.16, 0.82, 0.65], [0.59, 1.29, 0.4]], "bare_film": {"M's_neighbours_Å": "O 1.45, O 1.55, O 1.55, O 1.59", "X's_neighbours_Å": "P 1.55, Si 1.63", "angles_at_X_from_M_degrees": [152], "distances_Å": {"M–X": 1.55}, "Bader_charges": {"M": 3.78, "X": -1.61}, "gap_at_Γ_eV": {"r²SCAN+rVV10": 5.77, "PBE0-D3(BJ)": 7.79}}, "before the top": {"distances_Å": {"M–X": 1.55, "M–Y": 4.37, "Y–H": 0.98, "X–H": 3.25}, "Bader_charges": {"M": 3.78, "X": -1.61, "Y": -0.82, "H": 0.77}, "Y's_neighbours_Å": "H 0.98", "gap_at_Γ_eV": {"r²SCAN+rVV10": 5.8, "PBE0-D3(BJ)": 7.83}}, "top": {"distances_Å": {"M–X": 2.2, "M–Y": 1.56, "Y–H": 3.22, "X–H": 1.44}, "Bader_charges": {"M": 3.8, "X": -1.51, "Y": -0.81, "H": 0.68}, "other_bonds_changed": {"made": {"O–H(H)": 1}}, "gap_at_Γ_eV": {"r²SCAN+rVV10": 5.54, "PBE0-D3(BJ)": 7.55}}, "products": {"distances_Å": {"M–X": 2.76, "M–Y": 1.56, "Y–H": 4.49, "X–H": 1.0}, "Bader_charges": {"M": 3.79, "X": -1.5, "Y": -0.82, "H": 0.68}, "Y's_neighbours_Å": "P 1.56", "gap_at_Γ_eV": {"r²SCAN+rVV10": 5.64, "PBE0-D3(BJ)": 7.66}}, "atoms_about_M_at_the_top_Å": "P(M) 0.00 0.00 0.00; O -0.28 1.47 -0.23; O -0.95 -1.04 -0.59; O 1.47 -0.41 0.19; F(Y) -0.38 -0.12 1.51; H(H) 0.06 1.49 -1.24; O(X) 0.57 0.43 -2.08; Si -1.32 -2.61 -0.21; O 0.19 2.58 2.45; Si 0.55 0.44 -3.65; O 3.34 -0.42 -1.63; O -2.59 1.84 1.99; O -2.71 -0.75 2.78; O -0.86 3.41 -2.20; Si -2.60 0.80 3.21; Si -1.40 4.08 -0.83; O -1.27 1.12 4.07; O 0.02 -0.98 -4.31; O -0.45 1.63 -4.18; O 1.98 0.71 -4.39", "rates": {"25 °C": {"log10_prefactor_per_s": 12.6, "log10_rate_once_there_per_s": -13.9, "log10_rate_at_1_bar_per_s": -13.9, "its_range_over_the_methods": [-15.2, -12.5], "free_energy_of_reaction_eV": 0.2}, "400 °C": {"log10_prefactor_per_s": 12.2, "log10_rate_once_there_per_s": 0.4, "log10_rate_at_1_bar_per_s": -0.8, "its_range_over_the_methods": [-2.4, -0.8], "free_energy_of_reaction_eV": 0.79}, "900 °C": {"log10_prefactor_per_s": 12.0, "log10_rate_once_there_per_s": 5.3, "log10_rate_at_1_bar_per_s": 1.8, "its_range_over_the_methods": [0.8, 1.8], "free_energy_of_reaction_eV": 1.56}}}, "doubts": ["Some of these results are doubtful; see the notes after them."], "notes_on_the_results": {"doubts": ["The path's stretches weren't all joined by saddles' own descents, so it may have a further hump."]}}, {"cell": 2, "atoms_M_and_X": [35, 81], "chosen_for": "a low top", "outcome": "The path has 2 saddles. On the way H rests on another atom than X.", "over_the_free_gas_and_the_bare_film_eV": {"before the top": {"r²SCAN+rVV10": -0.8, "r²SCAN": -0.65, "rev-vdW-DF2": -0.66, "PBE0-D3(BJ)": -0.69}, "top": {"r²SCAN+rVV10": 0.56, "r²SCAN": 0.71, "rev-vdW-DF2": 0.59, "PBE0-D3(BJ)": 0.73}, "products": {"r²SCAN+rVV10": -0.7, "r²SCAN": -0.56, "rev-vdW-DF2": -0.53, "PBE0-D3(BJ)": -0.59}}, "barrier_eV": {"r²SCAN+rVV10": 1.36, "r²SCAN": 1.36, "rev-vdW-DF2": 1.25, "PBE0-D3(BJ)": 1.42}, "r²SCAN+rVV10": {"zero-point_energies_to_add_eV": {"before the top": 0.08, "top": 0.08, "products": 0.11}, "top's_imaginary_wavenumber_with_the_rest_of_the_film_held_per_cm": 57, "each_step's_start,_saddle_and_end_over_the_path's_start,_at_the_search's_settings,_eV": [[0.0, 1.24, 0.81], [0.95, 1.39, 0.16]], "bare_film": {"M's_neighbours_Å": "O 1.45, O 1.57, O 1.57, O 1.58", "X's_neighbours_Å": "P 1.58, Si 1.63", "angles_at_X_from_M_degrees": [137], "distances_Å": {"M–X": 1.58}, "Bader_charges": {"M": 3.76, "X": -1.59}, "gap_at_Γ_eV": {"r²SCAN+rVV10": 5.94, "PBE0-D3(BJ)": 7.93}}, "before the top": {"distances_Å": {"M–X": 1.57, "M–Y": 3.81, "Y–H": 0.97, "X–H": 4.02}, "Bader_charges": {"M": 3.79, "X": -1.59, "Y": -0.81, "H": 0.76}, "Y's_neighbours_Å": "H 0.97", "gap_at_Γ_eV": {"r²SCAN+rVV10": 5.92, "PBE0-D3(BJ)": 7.89}}, "top": {"distances_Å": {"M–X": 2.24, "M–Y": 1.57, "Y–H": 3.17, "X–H": 1.67}, "Bader_charges": {"M": 3.77, "X": -1.52, "Y": -0.81, "H": 0.68}, "other_bonds_changed": {"made": {"O–H(H)": 1}}, "gap_at_Γ_eV": {"r²SCAN+rVV10": 5.44, "PBE0-D3(BJ)": 7.41}}, "products": {"distances_Å": {"M–X": 3.05, "M–Y": 1.55, "Y–H": 3.9, "X–H": 0.98}, "Bader_charges": {"M": 3.78, "X": -1.47, "Y": -0.81, "H": 0.67}, "Y's_neighbours_Å": "P 1.55", "gap_at_Γ_eV": {"r²SCAN+rVV10": 6.0, "PBE0-D3(BJ)": 7.97}}, "atoms_about_M_at_the_top_Å": "P(M) 0.00 0.00 0.00; O 0.57 -1.30 -0.57; O -0.85 -0.25 1.26; O 0.72 1.34 -0.24; F(Y) -1.16 0.26 -1.02; H(H) 1.57 1.21 0.30; O(X) 1.83 -0.11 1.29; Si 1.51 -1.62 -1.90; Si -1.77 -1.52 1.79; Si 2.49 0.45 2.60; O 2.17 2.07 2.78; O 3.59 2.58 0.58; O 2.00 -0.33 3.97; Si 2.88 3.21 1.92; O 4.16 0.46 2.68", "rates": {"25 °C": {"log10_prefactor_per_s": 11.9, "log10_rate_once_there_per_s": -11.0, "log10_rate_at_1_bar_per_s": -11.0, "its_range_over_the_methods": [-12.2, -9.3], "free_energy_of_reaction_eV": -0.18}, "400 °C": {"log10_prefactor_per_s": 11.9, "log10_rate_once_there_per_s": 1.7, "log10_rate_at_1_bar_per_s": 0.4, "its_range_over_the_methods": [-0.8, 0.4], "free_energy_of_reaction_eV": 0.39}, "900 °C": {"log10_prefactor_per_s": 11.8, "log10_rate_once_there_per_s": 6.0, "log10_rate_at_1_bar_per_s": 2.5, "its_range_over_the_methods": [1.7, 2.5], "free_energy_of_reaction_eV": 1.12}}}, "doubts": ["Some of these results are doubtful; see the notes after them."], "notes_on_the_results": {"doubts": ["The path's stretches weren't all joined by saddles' own descents, so it may have a further hump."]}}, {"cell": 3, "atoms_M_and_X": [33, 68], "chosen_for": "low products", "outcome": "The path has 2 saddles. On the way H rests on another atom than X. With the rest of the film held, the reacting atoms have no unstable vibration at the top, so their softest stands in for it, and any rate is rougher. The products' lowest form is 0.29 eV under the path's own end.", "over_the_free_gas_and_the_bare_film_eV": {"before the top": {"r²SCAN+rVV10": -0.59, "r²SCAN": -0.43, "rev-vdW-DF2": -0.4, "PBE0-D3(BJ)": -0.44}, "top": {"r²SCAN+rVV10": 0.56, "r²SCAN": 0.71, "rev-vdW-DF2": 0.75, "PBE0-D3(BJ)": 0.7}, "products": {"r²SCAN+rVV10": -1.01, "r²SCAN": -0.88, "rev-vdW-DF2": -0.76, "PBE0-D3(BJ)": -0.92}}, "barrier_eV": {"r²SCAN+rVV10": 1.15, "r²SCAN": 1.14, "rev-vdW-DF2": 1.15, "PBE0-D3(BJ)": 1.14}, "r²SCAN+rVV10": {"zero-point_energies_to_add_eV": {"before the top": 0.08, "top": 0.09, "products": 0.12}, "each_step's_start,_saddle_and_end_over_the_path's_start,_at_the_search's_settings,_eV": [[0.0, 0.96, 0.49], [0.85, 1.2, -0.09]], "bare_film": {"M's_neighbours_Å": "O 1.45, O 1.56, O 1.58, O 1.58", "X's_neighbours_Å": "P 1.58, Si 1.64", "angles_at_X_from_M_degrees": [147], "distances_Å": {"M–X": 1.58}, "Bader_charges": {"M": 3.76, "X": -1.6}, "gap_at_Γ_eV": {"r²SCAN+rVV10": 5.85, "PBE0-D3(BJ)": 7.85}}, "before the top": {"distances_Å": {"M–X": 1.57, "M–Y": 3.12, "Y–H": 0.98, "X–H": 3.5}, "Bader_charges": {"M": 3.79, "X": -1.6, "Y": -0.81, "H": 0.75}, "Y's_neighbours_Å": "H 0.98", "gap_at_Γ_eV": {"r²SCAN+rVV10": 5.86, "PBE0-D3(BJ)": 7.86}}, "top": {"distances_Å": {"M–X": 2.21, "M–Y": 1.56, "Y–H": 3.17, "X–H": 1.76}, "Bader_charges": {"M": 3.78, "X": -1.53, "Y": -0.81, "H": 0.67}, "other_bonds_changed": {"made": {"O–H(H)": 1}}, "gap_at_Γ_eV": {"r²SCAN+rVV10": 5.5, "PBE0-D3(BJ)": 7.5}}, "products": {"distances_Å": {"M–X": 3.62, "M–Y": 1.54, "Y–H": 3.43, "X–H": 0.99}, "Bader_charges": {"M": 3.8, "X": -1.5, "Y": -0.82, "H": 0.68}, "Y's_neighbours_Å": "P 1.54", "gap_at_Γ_eV": {"r²SCAN+rVV10": 5.86, "PBE0-D3(BJ)": 7.88}}, "atoms_about_M_at_the_top_Å": "P(M) 0.00 0.00 0.00; O 1.36 -0.64 -0.26; O -1.00 -0.17 -1.16; O -0.21 1.18 0.97; F(Y) -0.59 -1.08 0.97; H(H) 0.18 1.96 0.49; O(X) 0.91 1.69 -1.08; Si -0.89 -1.21 -2.45; O 1.67 -2.73 1.37; Si 1.88 2.89 -1.39; O -1.54 -1.04 3.41; O 2.55 3.47 0.04; O 3.19 2.64 -2.34; O 1.10 4.21 -1.95", "rates": {"25 °C": {"log10_prefactor_per_s": 12.0, "log10_rate_once_there_per_s": -7.4, "log10_rate_at_1_bar_per_s": -7.4, "its_range_over_the_methods": [-8.7, -7.4], "free_energy_of_reaction_eV": -0.48}, "400 °C": {"log10_prefactor_per_s": 12.2, "log10_rate_once_there_per_s": 3.5, "log10_rate_at_1_bar_per_s": 0.4, "its_range_over_the_methods": [-1.1, 0.4], "free_energy_of_reaction_eV": 0.11}, "900 °C": {"log10_prefactor_per_s": 12.2, "log10_rate_once_there_per_s": 7.3, "log10_rate_at_1_bar_per_s": 2.4, "its_range_over_the_methods": [1.6, 2.4], "free_energy_of_reaction_eV": 0.88}}}, "doubts": ["Some of these results are doubtful; see the notes after them."], "notes_on_the_results": {"doubts": ["The path's stretches weren't all joined by saddles' own descents, so it may have a further hump."]}}, {"cell": 3, "atoms_M_and_X": [34, 77], "chosen_for": "being typical", "outcome": "The path has 3 saddles. On the way H rests on another atom than X.", "over_the_free_gas_and_the_bare_film_eV": {"before the top": {"r²SCAN+rVV10": -0.64, "r²SCAN": -0.5, "rev-vdW-DF2": -0.54, "PBE0-D3(BJ)": -0.53}, "top": {"r²SCAN+rVV10": 0.84, "r²SCAN": 1.01, "rev-vdW-DF2": 0.87, "PBE0-D3(BJ)": 1.05}, "products": {"r²SCAN+rVV10": -0.22, "r²SCAN": -0.07, "rev-vdW-DF2": -0.13, "PBE0-D3(BJ)": -0.04}}, "barrier_eV": {"r²SCAN+rVV10": 1.49, "r²SCAN": 1.51, "rev-vdW-DF2": 1.41, "PBE0-D3(BJ)": 1.58}, "r²SCAN+rVV10": {"zero-point_energies_to_add_eV": {"before the top": 0.07, "top": 0.05, "products": 0.11}, "top's_imaginary_wavenumber_with_the_rest_of_the_film_held_per_cm": 173, "each_step's_start,_saddle_and_end_over_the_path's_start,_at_the_search's_settings,_eV": [[0.0, 0.53, 0.44], [0.44, 0.82, 0.66], [0.75, 1.51, 0.48]], "bare_film": {"M's_neighbours_Å": "O 1.46, O 1.54, O 1.56, O 1.57", "X's_neighbours_Å": "P 1.56, Si 1.63", "angles_at_X_from_M_degrees": [143], "distances_Å": {"M–X": 1.56}, "Bader_charges": {"M": 3.77, "X": -1.6}, "gap_at_Γ_eV": {"r²SCAN+rVV10": 5.85, "PBE0-D3(BJ)": 7.85}}, "before the top": {"distances_Å": {"M–X": 1.55, "M–Y": 3.22, "Y–H": 0.96, "X–H": 3.91}, "Bader_charges": {"M": 3.79, "X": -1.6, "Y": -0.81, "H": 0.76}, "Y's_neighbours_Å": "H 0.96", "gap_at_Γ_eV": {"r²SCAN+rVV10": 5.88, "PBE0-D3(BJ)": 7.89}}, "top": {"distances_Å": {"M–X": 2.23, "M–Y": 1.56, "Y–H": 3.17, "X–H": 1.52}, "Bader_charges": {"M": 3.78, "X": -1.52, "Y": -0.81, "H": 0.68}, "other_bonds_changed": {"made": {"O–H(H)": 1}}, "gap_at_Γ_eV": {"r²SCAN+rVV10": 5.27, "PBE0-D3(BJ)": 7.29}}, "products": {"distances_Å": {"M–X": 2.96, "M–Y": 1.55, "Y–H": 3.8, "X–H": 0.98}, "Bader_charges": {"M": 3.79, "X": -1.46, "Y": -0.81, "H": 0.65}, "Y's_neighbours_Å": "P 1.55", "gap_at_Γ_eV": {"r²SCAN+rVV10": 5.83, "PBE0-D3(BJ)": 7.86}}, "atoms_about_M_at_the_top_Å": "P(M) 0.00 0.00 0.00; O 1.26 0.84 -0.08; O -1.22 0.93 0.07; O -0.09 -1.38 0.69; F(Y) -0.09 -0.53 -1.47; H(H) 0.01 -1.04 1.66; O(X) 0.18 0.37 2.19; Si -2.77 0.48 0.39; Si 2.36 1.31 -1.25; O 1.59 1.58 -2.62; O -0.90 1.32 -3.34; Si 0.45 0.26 3.73; O 1.53 -3.15 2.42; O -0.41 -1.03 4.29; O 2.02 0.01 4.04; O -0.01 1.52 4.65", "rates": {"25 °C": {"log10_prefactor_per_s": 12.2, "log10_rate_once_there_per_s": -12.9, "log10_rate_at_1_bar_per_s": -12.9, "its_range_over_the_methods": [-14.6, -11.7], "free_energy_of_reaction_eV": 0.3}, "400 °C": {"log10_prefactor_per_s": 11.9, "log10_rate_once_there_per_s": 0.8, "log10_rate_at_1_bar_per_s": -1.4, "its_range_over_the_methods": [-3.0, -1.4], "free_energy_of_reaction_eV": 0.88}, "900 °C": {"log10_prefactor_per_s": 11.8, "log10_rate_once_there_per_s": 5.4, "log10_rate_at_1_bar_per_s": 1.4, "its_range_over_the_methods": [0.6, 1.4], "free_energy_of_reaction_eV": 1.62}}}, "doubts": ["Some of these results are doubtful; see the notes after them."], "notes_on_the_results": {"doubts": ["The path's stretches weren't all joined by saddles' own descents, so it may have a further hump."]}}], "run_times": ["r²SCAN+rVV10 relaxation of the film alone, in VASP, 3 runs (110 atoms): 235 to 274 s each on 16 vCPUs (Intel Xeon).", "a search for the reaction's paths with the learned potential PET-MAD and D3(BJ), 6 runs (112 to 113 atoms): 3,585 to 10,779 s each on 8 vCPUs (AMD EPYC, Intel Xeon).", "a search for the reaction's paths with the learned potential PET-MAD and D3(BJ), 3 runs (113 atoms): 3,620 to 5,134 s each on 32 vCPUs (AMD EPYC).", "a search from other gases' saddles with the learned potential PET-MAD and D3(BJ), 3 runs (112 atoms): 1,939 to 2,028 s each on 8 vCPUs (AMD EPYC).", "a search for the ways between a path's saddles with the learned potential PET-MAD and D3(BJ), 2 runs (112 atoms): 136 to 365 s each on 8 vCPUs (AMD EPYC, Intel Xeon).", "r²SCAN+rVV10 search for the saddle and its two sides, in VASP, with the learned potential PET-MAD choosing the steps, 7 runs (112 atoms): 2,756 to 4,331 s each on 16 vCPUs (AMD EPYC, Intel Xeon).", "r²SCAN+rVV10 relaxation of the products, in VASP, with the learned potential PET-MAD choosing the steps, 9 runs (112 atoms): 100 to 804 s each on 16 vCPUs (AMD EPYC, Intel Xeon).", "a search for the products' other forms with the learned potential PET-MAD and D3(BJ), 7 runs (112 atoms): 211 to 282 s each on 4 vCPUs (AMD EPYC).", "r²SCAN+rVV10 relaxation of the film once the gas is taken out, in VASP, with the learned potential PET-MAD choosing the steps, 8 runs (110 atoms): 231 to 1,486 s each on 16 vCPUs (AMD EPYC, Intel Xeon).", "a search for the molecule's other poses with the learned potential PET-MAD and D3(BJ), 7 runs (112 atoms): 47 to 84 s each on 4 vCPUs (AMD EPYC).", "single points in r²SCAN+rVV10, then rev-vdW-DF2, then r²SCAN, then PBE0-D3(BJ), in VASP, 25 runs (2 to 112 atoms): 238 to 2,042 s each on 16 vCPUs (AMD EPYC, Intel Xeon).", "r²SCAN+rVV10 vibrations of the reacting atoms, by finite differences, in VASP, 28 runs (110 to 112 atoms): 592 to 3,131 s each on 16 vCPUs (AMD EPYC, Intel Xeon).", "r²SCAN+rVV10 single points with no spin, opposed spins and as a triplet, in VASP, 14 runs (112 atoms): 516 to 4,013 s each on 16 vCPUs (AMD EPYC, Intel Xeon).", "r²SCAN+rVV10 relaxation and vibrations of the free gas, in VASP (2 atoms): 341 s on 16 vCPUs (Intel Xeon)."]}